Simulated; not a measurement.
{"formula": "Hf2Pt9Ag", "space_group": "P4/mmm", "property": "orbital make-up of the electronic states", "method": {"name": "r²SCAN, with Löwdin's projections of the states", "program": "our DFT code", "known_error": "In our tests on 61 crystals, our DFT code and VASP agreed within 0.05 eV on a centre and 1 point on a share nine times in ten, but another choice of orbitals often changes a share by 10 to 60% of itself, and typically moves a centre by 0.1 eV, or by 0.3 for an early metal's d and 0.7 for a metal's p."}, "notes": ["Our DFT code projects the states on free atoms' orbitals, made orthogonal by Löwdin's method, and our own script averages over energy, so counts and shares are approximate.", "A shell's centre is the mean energy of the middle 80% of its filled states, over all its element's atoms, and its marks are the means around their 10% and 90% points. Its count includes its share of the bonds, so a formally empty shell has one too.", "Energies are from the Fermi level, and states are counted down to −12 eV, or −17 for Hf 5d. A shell may have gaps between its marks, so its centre is a mean and needn't be a level. Weight in a distant band can pull a mark far out, and the centre too.", "Densities of states are of both spins, and are converged to about 5%, except beside narrow peaks and in dips. Those at the Fermi level are averaged over about 0.1 eV, so beside a steep edge they take in its tail.", "The rest of the states lies in shells that aren't named, such as most elements' outer s, or in no orbital, as between the atoms. Most metals' empty p shells aren't projected on, so their neighbours' counts and shares take in part of that weight.", "These states are calculated without spin–orbit coupling, which would split Hf 5d and Pt 5d."], "structure": {"cell": {"a": 3.994, "c": 12}, "sites": [["Hf", "2g", 0, 0, 0.3283], ["Pt", "1c", 0.5, 0.5, 0], ["Pt", "2e", 0, 0.5, 0.5], ["Pt", "2h", 0.5, 0.5, 0.3351], ["Pt", "4i", 0, 0.5, 0.1696], ["Ag", "1a", 0, 0, 0]], "relaxed_in": "r²SCAN", "starting_structure": "a calculated one from the Alexandria database"}, "values": {"filled_shells": {"Hf 5d": {"electrons_per_atom": 2.9, "centre_eV": -3.83, "lower_mark_eV": -6.4, "upper_mark_eV": -1.0}, "Pt 5d": {"electrons_per_atom": 9.0, "centre_eV": -3.4, "lower_mark_eV": -5.8, "upper_mark_eV": -1.0}, "Ag 4d": {"electrons_per_atom": 9.8, "centre_eV": -4.26, "lower_mark_eV": -5.9, "upper_mark_eV": -1.9}}, "states_at_the_fermi_level_per_eV_per_atom": 0.69, "mean_states_per_eV_per_atom_in_ranges_from_the_fermi_level": {"−1.5 to 0 eV": 0.88, "−0.3 to 0 eV": 0.82, "0 to 0.3 eV": 0.54, "0 to 1.5 eV": 0.2}, "shares_at_the_fermi_level_percent": {"Pt 5d": 79, "Hf 5d": 6, "Ag 4d": 2, "the rest": 13}, "states_at_the_fermi_level_per_eV_per_atom_of_its_element": {"Hf 5d": 0.24, "Pt 5d": 0.73, "Ag 4d": 0.18}}, "ground_state": {"method": "r²SCAN", "program": "our DFT code", "energy_above_hull_meV_per_atom": 8, "magnetic_order": "none"}, "notes_on_the_results": {"notes": ["Within 1.5 eV of the Fermi level the density of states, per eV and atom and averaged over about 0.1 eV, is highest (1.28) at −1.40 eV. Within 1.5 eV of the Fermi level it is lowest (0.047) at +0.90 eV."]}, "run_times": {"this_property": ["Our DFT code, r²SCAN single point with density of states (12 atoms, 243 k-points, 1,734-point k-mesh for the density of states): 24 s on 16 vCPUs (AMD EPYC)."]}}